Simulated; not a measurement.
{"fragment": "acac", "formula": "C5H7O2", "abbreviations": {"acac": "acetylacetonate, C5H7O2"}, "face": "Ru(0001)", "about": "Part of a network of reactions for the thermal atomic layer deposition of Ru on itself. The slab was cut from the crystal at rev-vdW-DF2's lattice (a = 2.711, c = 4.276 Å), and is 6.4 Å thick, with its lowest 50% of atoms held. In rev-vdW-DF2's tests of this slab with Cl, CO and an adatom, a finer k-mesh than the energies' moved an energy of adsorption by up to 0.01 eV (0.5%), a wider cell (where the site was the same) by 0.01 eV (0.6%), and more held layers by 0.07 eV (3.3%), where the percentages are of those energies' mean size.", "method": "Plane-wave PAW DFT. rev-vdW-DF2 made the structures and vibrations, from starts that learned potentials proposed, and r²SCAN+rVV10, optB88-vdW and RPBE are single points on those structures. optB88-vdW is close kin to rev-vdW-DF2, so their agreement shows little, and RPBE has no dispersion, so it binds large fragments too weakly. A star marks what is adsorbed. Each fragment is alone in its cell on a clean face, where a film that grows is crowded and rough. Energies are electronic, with no zero-point energy unless they say so. The slab is Ru64, with its lowest 32 atoms held, in a cell of 1.02 nm² by 25 Å, with a dipole correction. Its k-mesh is 2×2 shifted for structures and 3×3 shifted for energies, which are extrapolated from a Gaussian smearing of 0.2 eV. Each energy had a search for lower electronic states. rev-vdW-DF2's also tested for a magnet, and the other methods have spin only where it found one. Free molecules and solids were relaxed in rev-vdW-DF2 too, in cells and meshes of their own, and each method has one cutoff for them and the slab. Atoms count as bonded within 1.22 times the sum of their covalent radii plus 0.1 Å, and hollows of different stacking aren't told apart. Wavenumbers are with the slab held still, so by the reduced mass the stretch of a bond to one of its atoms is too low, by up to about half where that atom is much the lighter.", "search": "The learned potential PET-MAD relaxed 64 starts, which were made by docking it at random sites. It then tried 32 changes to the lowest. Another learned potential relaxed 96 more starts. DFT relaxed 6 of the proposed structures.", "known_errors": ["Against 9 binding energies of H, O and small molecules on Ru, Rh and Ir, derived from measurements, the mean absolute error was 0.33 eV (29% of the mean size) in rev-vdW-DF2, 0.49 (43%) in r²SCAN+rVV10, 0.33 (29%) in optB88-vdW and 0.29 (25%) in RPBE. In rev-vdW-DF2, all of them were too strong. RPBE's error is mostly that of NH₃ and two alkanes, which it binds too weakly or not at all. In rev-vdW-DF2, 7 differences between them of over 0.2 eV (0.61 on average) were 25% off, and 100% had the right sign. So rev-vdW-DF2 missed our pass mark (0.2 eV and 25%, with differences under 50% off and 85% right in sign). Trends between faces are barely tested. No measured case had a halogen, a precursor or a large ligand, or was on Mo or a compound.", "A random 75 early fragments were searched again, about three times as hard and from another seed. In rev-vdW-DF2 that found a state over 0.1 eV lower (3% of a mean formation energy) in 6 of them, by at most 0.8 eV. The larger ones among them had had about 50 to 65 starts on PET-MAD, where later ones have 112."], "formation_energy_eV": {"reaction": "5 CH4(g) + 2 H2O(g) → acac* + 8.5 H2(g)", "rev-vdW-DF2": 3.55, "r²SCAN+rVV10": 3.91, "optB88-vdW": 3.49, "RPBE": 6.27, "range": "2.78 eV, 65% of their mean size (0.42 eV without RPBE)", "signs": "agree"}, "in_rev-vdW-DF2": {"bonded": "C to 1 Ru (×2); O to 2 Ru (×2); C to 2 Ru", "bonds_to_the_slab_Å": {"C5–Ru(s)": [2.16], "O6–Ru(s)": [2.15, 2.15], "C7–Ru(s)": [2.5, 2.5], "C9–Ru(s)": [2.16], "O14–Ru(s)": [2.15, 2.15]}, "own_bonds_Å": {"C1–C5": 1.51, "C5–O6": 1.39, "C5–C7": 1.46, "C7–C9": 1.46, "C9–C10": 1.51, "C9–O14": 1.39}, "bader_charge_e": -1.05, "bader_charges_e": {"C1": 0.03, "C5": 0.4, "O6": -0.97, "C7": -0.13, "C9": 0.4, "C10": 0.03, "O14": -0.97}, "work_function_eV": {"clean": 5.3, "with_it": 4.53}, "d_band_centre_of_the_bonded_atoms_when_clean_eV": -1.46, "largest_move_of_a_slab_atom_Å": 0.15, "wavenumbers_cm-1": "98 136 140 172 218 229 232 249 269 318 354 374 408 470 493 560 637 788 794 860 920 976 998 1006 1055 1135 1192 1222 1343 1346 1377 1405 1406 1424 1424 2903 2905 2960 2962 3021 3022 3060", "poses_and_their_eV_above_it_on_the_structures_mesh": [["C to 1 Ru (×2); O to 2 Ru (×2); C to 2 Ru", 0.0], ["C to 1 Ru (×3); O to 1 Ru; O to 2 Ru", 0.07], ["C to 1 Ru (×3); O to 1 Ru; O to 2 Ru", 0.08], ["H to 1 Ru (×2); O to 1 Ru (×2); C to 1 Ru", 0.12], ["C to 1 Ru (×3); O to 2 Ru (×2)", 0.15]], "structure_Å": "C1 0.00 0.00 3.02; H2 0.94 -0.55 3.14; H3 -0.50 0.08 4.00; H4 0.24 1.02 2.68; C5 -0.91 -0.69 2.04; O6 -2.05 0.05 1.73; C7 -1.04 -2.14 2.13; H8 -0.20 -2.62 2.64; C9 -2.23 -2.97 2.04; C10 -2.37 -4.11 3.02; H11 -3.13 -4.83 2.68; H12 -2.69 -3.71 4.00; H13 -1.42 -4.65 3.14; O14 -3.44 -2.36 1.73; Ru(s) -0.15 -1.07 0.05; Ru(s) -2.98 -1.02 0.12; Ru(s) -1.58 1.28 0.03; Ru(s) -1.52 -3.44 0.05; Ru(s) -4.27 -3.38 0.03"}, "run_times": ["a search for a fragment's poses with the learned potential PET-MAD (78 atoms): 223 s on 16 vCPUs (AMD EPYC).", "relaxations with a learned potential, and not DFT (78 atoms): 18 s on one shared H100.", "rev-vdW-DF2 relaxation of a slab, 7 runs (64 to 78 atoms): 29 to 192 s each on 16 vCPUs (AMD EPYC).", "rev-vdW-DF2 single point on a slab, with a search for lower electronic states, 4 runs (64 to 78 atoms): 18 to 319 s each on 16 vCPUs (AMD EPYC).", "r²SCAN+rVV10 single point on a slab, with a search for lower electronic states, 2 runs (64 to 78 atoms): 115 to 143 s each on 16 vCPUs (AMD EPYC).", "optB88-vdW single point on a slab, with a search for lower electronic states, 2 runs (64 to 78 atoms): 35 to 53 s each on 16 vCPUs (AMD EPYC).", "RPBE single point on a slab, with a search for lower electronic states, 2 runs (64 to 78 atoms): 31 to 36 s each on 16 vCPUs (AMD EPYC).", "rev-vdW-DF2 force constants of an adsorbate by finite differences in the DFT code, 3 runs (78 atoms): 399 to 525 s each on 16 vCPUs (AMD EPYC)."]}